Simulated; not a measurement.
{"formula": "BaNi2SnSb", "space_group": "P4/nmm", "property": "orbital make-up of the electronic states", "method": {"name": "r²SCAN, with Löwdin's projections of the states", "program": "our DFT code", "known_error": "In our tests on 61 crystals, our DFT code and VASP agreed within 0.05 eV on a centre and 1 point on a share nine times in ten, but another choice of orbitals often changes a share by 10 to 60% of itself, and typically moves a centre by 0.1 eV, or by 0.3 for an early metal's d and 0.7 for a metal's p."}, "notes": ["Our DFT code projects the states on free atoms' orbitals, made orthogonal by Löwdin's method, and our own script averages over energy, so counts and shares are approximate.", "A shell's centre is the mean energy of the middle 80% of its filled states, over all its element's atoms, and its marks are the means around their 10% and 90% points. Its count includes its share of the bonds, so a formally empty shell has one too.", "Energies are from the Fermi level, and states are counted down to −12 eV, or −17 for Ba 5p, Sn 5s, Sn 5p, Sb 5s and Sb 5p. A shell may have gaps between its marks, so its centre is a mean and needn't be a level. Weight in a distant band can pull a mark far out, and the centre too.", "Densities of states are of both spins, and are converged to about 5%, except beside narrow peaks and in dips. Those at the Fermi level are averaged over about 0.1 eV, so beside a steep edge they take in its tail.", "The rest of the states lies in shells that aren't named, such as most elements' outer s, or in no orbital, as between the atoms. Most metals' empty p shells aren't projected on, so their neighbours' counts and shares take in part of that weight.", "The empty d shell of Ba is projected on for the shares, and not for the counts.", "The d shell of Ba is wide enough to take in part of the neighbours' states, so its weight at the Fermi level can be too high.", "These states are calculated without spin–orbit coupling, which would split Ba 5p, Sb 5p and Sn 5p."], "structure": {"origin_choice": 2, "cell": {"a": 4.547, "c": 10.575}, "sites": [["Ba", "2c", 0.25, 0.25, 0.2423], ["Ni", "2a", 0.75, 0.25, 0], ["Ni", "2c", 0.25, 0.25, 0.6269], ["Sn", "2b", 0.75, 0.25, 0.5], ["Sb", "2c", 0.25, 0.25, 0.8806]], "relaxed_in": "r²SCAN", "starting_structure": "a calculated one from the Open Quantum Materials Database"}, "values": {"filled_shells": {"Ba 5p": {"electrons_per_atom": 6.0, "centre_eV": -13.18, "lower_mark_eV": -13.4, "upper_mark_eV": -11.8}, "Ni 3d": {"electrons_per_atom": 9.0, "centre_eV": -1.53, "lower_mark_eV": -2.7, "upper_mark_eV": -0.7}, "Sn 5s": {"electrons_per_atom": 1.5, "centre_eV": -7.37, "lower_mark_eV": -9.5, "upper_mark_eV": -3.2}, "Sn 5p": {"electrons_per_atom": 3.1, "centre_eV": -2.78, "lower_mark_eV": null, "upper_mark_eV": -0.5}, "Sb 5s": {"electrons_per_atom": 1.7, "centre_eV": -9.61, "lower_mark_eV": -10.9, "upper_mark_eV": -6.9}, "Sb 5p": {"electrons_per_atom": 4.1, "centre_eV": -3.13, "lower_mark_eV": -4.8, "upper_mark_eV": -0.8}}, "states_at_the_fermi_level_per_eV_per_atom": 0.6, "mean_states_per_eV_per_atom_in_ranges_from_the_fermi_level": {"−1.5 to 0 eV": 1.62, "−0.3 to 0 eV": 0.73, "0 to 0.3 eV": 0.54, "0 to 1.5 eV": 0.4}, "shares_at_the_fermi_level_percent": {"Ni 3d": 46, "Sb 5p": 17, "Ba 5d": 16, "Sn 5p": 12, "Sn 5s": 1, "Sb 5s": 1, "the rest": 6}, "states_at_the_fermi_level_per_eV_per_atom_of_its_element": {"Ba 5d": 0.49, "Ni 3d": 0.69, "Sn 5s": 0.034, "Sn 5p": 0.37, "Sb 5s": 0.023, "Sb 5p": 0.52}}, "ground_state": {"method": "r²SCAN", "program": "our DFT code", "energy_above_hull_meV_per_atom": 108, "magnetic_order": "none"}, "notes_on_the_results": {"notes": ["Part of Sn 5p lies far down, among the s bands, which pull its lower mark down to −7.2 eV, so that isn't given as a value.", "Within 1.5 eV of the Fermi level the density of states, per eV and atom and averaged over about 0.1 eV, is highest (5.35) at −1.45 eV. It stays above half of that from −1.63 to −1.27 eV, which reaches beyond those 1.5 eV. Within 1.5 eV of the Fermi level it is lowest (0.14) at the upper end of that range."]}, "run_times": {"this_property": ["Our DFT code, r²SCAN single point with density of states, 2 runs (10 atoms, 256 k-points, 1,575-point k-mesh for the density of states): 23 to 24 s each on 16 vCPUs (AMD EPYC).", "Of these, the runs added for the analysis of the shells (methods run: r²SCAN) used 6.1 vCPU-minutes.", "Of these, the runs added for the analysis of the Fermi level (methods run: r²SCAN) used 6.4 vCPU-minutes.", "A calculation may also rest on runs that weren't added for it."]}}